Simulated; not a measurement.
{"formula": "MnCoGe", "space_group": "Pnma", "property": "surface energy and work function", "of": {"face": "(1 0 1)", "termination": "Ge, with Mn at 0.12 Å beneath it as cut"}, "method": {"name": "r²SCAN on a slab", "program": "dft", "known_error": "In our r²SCAN tests on four faces of Fe and Ni, work functions were 0.25 to 1.0 eV too low, and Fe's mean surface energy matched measurement; other magnets' are untested."}, "notes": ["The slab was started in the crystal's magnetic order, and no other was tried at the face.", "The surface stress is rough: in our test on one face of a metal, it went from 0.8 to 1.9 N/m with the mesh and the thickness.", "The moments are sizes, for each element's outermost atoms, however deep those lie. Each is within a sphere whose radius is about 0.4 of its atom's shortest bond, so a change in that bond at the face changes the value by that alone.", "The cut breaks 17.3 Mn–Co (2.72 to 2.86 Å), 17.3 Mn–Ge (2.60 to 2.63 Å), 5.8 Co–Ge (2.32 Å) and 5.8 Mn–Mn (3.05 Å) bonds per nm², for the two new faces together.", "The slab is bare and stoichiometric. A learned potential (PET-OMat) chose its cut and starting positions, from which r²SCAN relaxed it. A reconstruction may have been missed, and no other thickness was tried.", "The remaining notes are on the crystal's structure and ground state.", "A real form can lie above another if it is made at high pressure or temperature. DFT can also misrank two forms, as r²SCAN puts rutile above anatase, and hcp Co above bcc.", "r²SCAN puts the magnetic metals Cr, Fe and Co too low in energy beside many of their compounds, so one that has been made can seem unstable, most of all where that element is among its competing phases.", "r²SCAN can give a metal moments that are too large, or that the real one lacks, and can choose the wrong order.", "r²SCAN's large moments on Mn made several metals' volumes over 5% too large in our tests."], "structure": {"cell": {"a": 5.903, "b": 3.828, "c": 6.89}, "sites": [["Mn", "4c", 0.0147, 0.25, 0.194], ["Co", "4c", 0.161, 0.25, 0.558], ["Ge", "4c", 0.2707, 0.25, 0.882]], "relaxed_in": "r²SCAN", "starting_structure": "a calculated one from the Materials Project", "slab": {"atoms": 36, "thickness_A": 13.4, "surface_cell": {"a": 3.83, "b": 9.07, "gamma": 90.0}}}, "values": {"surface_energy_J_per_m2": 1.44, "work_function_eV": 4.36, "tensile_surface_stress_averaged_over_directions_N_per_m": 0.0, "outer_atoms_move_out_from_slab_middle_A": {"Ge": 0.06}, "moment_within_spheres_of_topmost_atoms_μB": {"Mn": 3.68, "Co": 1.25}, "their_moment_within_spheres_in_the_crystal_μB": {"Mn": 3.53, "Co": 0.73}}, "ground_state": {"method": "r²SCAN", "program": "dft", "energy_above_hull_meV_per_atom": 21, "magnetic_order": "ferromagnetic"}, "notes_on_the_results": {"notes": ["The remaining notes are on the crystal's structure and ground state.", "The crystal lies 21 meV per atom above another structure of this formula, one built by analogy with a form of MnRhGe, in space group Ima2."]}, "run_times": {"this_property": ["The learned potential PET-OMat, first guess at the structure, which DFT may not use (12 atoms): 15 s on 4 vCPUs (Intel Xeon).", "The learned potential PET-OMat, screening and relaxations of candidate slabs, 3 runs (at most 96 atoms): from 40 s (1 face) to 5.1 min (13 faces) on 16 vCPUs, summing to 6.7 min.", "r²SCAN relaxation in a fixed cell (36 atoms, 40 k-points, spin-polarised, cell with vacuum, 6 steps): 6 s on one H100 GPU.", "r²SCAN relaxation in a fixed cell, 2 runs (24 atoms, spin-polarised, cell with vacuum): 1.7 min (60 k-points, 7 steps) and 3.0 min (70 k-points, 8 steps) on 16 vCPUs (AMD EPYC).", "r²SCAN single point, 6 runs (spin-polarised): from 39 s (12 atoms, 1,350 k-points) to 2.3 min (24 atoms, 150 k-points, cell with vacuum) on 16 vCPUs, summing to 7.1 min.", "Together these used 5.0 vCPU-hours and 6 s of an H100.", "These runs were for 3 cuts of its faces together."]}}